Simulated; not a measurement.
{"formula": "TaMnFe2C", "space_group": "P4/mmm", "property": "plasma frequency and Fermi velocity", "method": {"name": "r²SCAN", "program": "The DFT code and BoltzTraP2 26.3.1", "known_error": "In our tests on 28 metals, its plasma frequencies missed the measured ones by 13% in the median and were mostly too high, most of all in the magnets Fe and FeSn, at 1.7 and 2.6 times the measured."}, "notes": ["BoltzTraP2 interpolated the bands from 175 irreducible k-points. The sums over the Fermi surface are at 300 K, without spin–orbit coupling. The plasma frequency is Drude's, unscreened. All electrons are taken to have one mean free path λ, which isn't calculated. Correlations that make electrons heavier are left out.", "These are the figures of the magnetic order that is given, and can change much with that order.", "The remaining notes are on the crystal's structure and ground state.", "r²SCAN can give a metal moments that are too large, or that the real one lacks, and can choose the wrong order."], "structure": {"cell": {"a": 3.818, "c": 3.841}, "sites": [["Ta", "1a", 0, 0, 0], ["Mn", "1c", 0.5, 0.5, 0], ["Fe", "2e", 0, 0.5, 0.5], ["C", "1d", 0.5, 0.5, 0.5]], "relaxed_in": "r²SCAN", "starting_structure": "a calculated one from the Alexandria database"}, "values": {"plasma_frequency_eV": 2.24, "rms_fermi_velocity_1e5_m_per_s": 2.26, "resistivity_times_mean_free_path_1e-16_ohm_m2": 23.8, "lowest_plasma_frequency_eV": 1.49, "highest_plasma_frequency_eV": 2.54, "resistivity_times_mean_free_path_along_best_axis_1e-16_ohm_m2": 19.0, "resistivity_times_mean_free_path_along_worst_axis_1e-16_ohm_m2": 48.0}, "ground_state": {"method": "r²SCAN", "program": "dft", "energy_above_hull_meV_per_atom": 326, "magnetic_order": "antiferromagnetic"}, "notes_on_the_results": {"notes": ["The plasma frequency is 2.54 eV in the ab plane and 1.49 along c, with a root mean square of 2.24. On their own k-mesh, these sums have 0.42 states per eV and atom at the Fermi level.", "The resistivity times λ is 19.0 × 10⁻¹⁶ Ω m² in the ab plane and 48.0 along c, with a harmonic mean of 23.8."]}, "run_times": {"this_property": ["r²SCAN single point with band energies, 3 runs (10 atoms, 784 k-points, spin-polarised): from 17 s (bands at 75 k-points) to 40 s (bands at 320 k-points) on 16 vCPUs (AMD EPYC), summing to 75 s.", "BoltzTraP2, band interpolation and Boltzmann transport, 2 runs (10 atoms, 8 bands): 4 s (75 irreducible k-points) and 4 s (175 irreducible k-points) on 4 vCPUs (AMD EPYC).", "Together these used 21 vCPU-minutes."]}}